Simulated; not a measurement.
{"formula": "KInSe2", "space_group": "C2/c", "property": "relaxed structure and ground state", "method": {"name": "SCAN", "program": "VASP 6.6.1", "in_general": "The crystal is relaxed with density functional theory in VASP, a plane-wave PAW code, using SCAN, a meta-GGA functional, with spin. DFT starts from a learned potential's guess (PET-MAD or PET-OMat) where that lies near the starting structure, and from the starting structure too where the guess goes far. A few collinear magnetic orders are tried wherever a moment survives, and the relaxation keeps the starting symmetry unless such an order lowers it. All this is at 0 K, for perfectly ordered crystals, without zero-point energy, spin–orbit coupling, a Hubbard U or long-range dispersion forces. VASP gives the energies, forces and stresses, and our own optimiser moves the atoms and the cell, with the stress corrected for the finite cutoff."}, "structure": {"cell": {"a": 11.503, "b": 11.516, "c": 15.654, "beta": 100.66}, "sites": [["K", "8f", 0.0329, 0.1866, 0.3852], ["K", "8f", 0.217, 0.4387, 0.1207], ["In", "8f", 0.1002, 0.1875, 0.6552], ["In", "8f", 0.1483, 0.4362, 0.844], ["Se", "4e", 0, 0.4246, 0.25], ["Se", "4e", 0, 0.9509, 0.25], ["Se", "8f", 0.0494, 0.3133, 0.9482], ["Se", "8f", 0.1994, 0.0605, 0.5526], ["Se", "8f", 0.2368, 0.1885, 0.2503]], "relaxed_in": "SCAN", "starting_structure": "a measured one from the Crystallography Open Database", "before_relaxation": {"space_group": "C2/c", "cell": {"a": 11.414, "b": 11.41, "c": 15.586, "beta": 100.6}, "sites": [["K", "8f", 0.0329, 0.1867, 0.3866], ["K", "8f", 0.2174, 0.4385, 0.1175], ["In", "8f", 0.1005, 0.1884, 0.656], ["In", "8f", 0.1477, 0.4368, 0.8438], ["Se", "4e", 0, 0.425, 0.25], ["Se", "4e", 0, 0.9499, 0.25], ["Se", "8f", 0.0493, 0.3126, 0.9466], ["Se", "8f", 0.2007, 0.0619, 0.5547], ["Se", "8f", 0.2372, 0.1881, 0.2497]]}}, "values": {"volume_Å3_per_atom": 31.84, "density_g_per_cm3": 4.07, "formation_energy_eV_per_atom": -1.066, "band_gap_eV": 2.0, "least_direct_gap_eV": 2.0, "magnetic_order": "none"}, "measured": ["Measured at an unlisted temperature: a = 11.414 Å, b = 11.410 Å, c = 15.586 Å and β = 100.60° (Hua Hsueh Hsueh Pao 58, 1005, 2000; COD 1526917). The relaxed volume is 2.1% larger. In the measured cell, the relaxed fractional coordinates put every atom within 0.06 Å of its measured place."], "notes_on_the_results": {"notes": ["Relaxed KInSe₂: space group C2/c, 32 atoms in the primitive cell, 31.84 Å³ per atom, 4.07 g/cm³", "Neighbours: K1 has 6 Se at 3.28 to 3.44 Å [distorted KSe₆ trigonal prism]. K2 has 6 Se at 3.34 to 3.51 Å [distorted KSe₆ trigonal prism; 2 more Se at 4.18 to 4.23 Å]. In1 and In2 have 4 Se at 2.58 to 2.59 Å [InSe₄ tetrahedron, angles 104 to 113°]. Se1, Se2 and Se5 have 2 In at 2.59 Å (104° apart) and 4 K at 3.42 to 3.51 Å. Se3 and Se4 have 2 In at 2.58 to 2.59 Å (103 to 104° apart) and 2 K at 3.28 to 3.35 Å. The shortest K–In distance is 3.99 Å.", "Formation energy: −1.066 eV per atom, from bcc K (space group Im-3m), tetragonal In (space group I4/mmm) and trigonal Se (space group P3_121).", "Magnetism: no moments survive from a start with parallel spins.", "Band gap (SCAN): 2.00 eV, direct, at Γ."]}, "run_times": {"this_calculation": ["The learned potential PET-MAD, first guess at the structure, which DFT may not use (32 atoms): 15 s on 4 vCPUs (AMD EPYC).", "VASP, SCAN single point, 2 runs (32 atoms): 10 min (24 k-points) and 10 min (9 k-points, spin-polarised, light settings) on 16 vCPUs (AMD EPYC).", "The learned potential PET-OMat, finite-difference Hessian to precondition DFT's relaxation (32 atoms): 13 s on 4 vCPUs (AMD EPYC).", "VASP, SCAN relaxation (32 atoms, 9 k-points, 3 steps): 15 min on 16 vCPUs (Intel Xeon).", "VASP, SCAN single point with band energies (32 atoms, 12 k-points, bands at 41 k-points): 32 min on 16 vCPUs (AMD EPYC).", "Together these used 18 vCPU-hours."]}}